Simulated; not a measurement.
{"subject": "Diffusion of one Co adatom on Cu(100) under 3% of biaxial compression", "series": ["Adatoms on Cu(100) under 3% of biaxial compression, in which the adatom changes", "Co adatoms on Cu(100), under strain, in which the biaxial strain changes"], "substrate": "The cell has Cu₈₀ and one adatom, in 9.77 × 9.77 Å at 90°, and is 22.6 Å high. It was cut from the fcc crystal (a = 3.561 Å in r²SCAN+rVV10), with close-packed rows along x, and its lowest 32 atoms are held. The clean slab was relaxed in each semilocal method, also from one random shake, which found nothing lower by over 0.02 eV. No other reconstruction was tried, whatever the real face does.", "method": {"r²SCAN+rVV10": "Plane-wave PAW in the DFT code, with a cutoff of 510 eV (the middle of a smooth one), 3 × 3 k-points centred on Γ, Gaussian smearing of 0.15 eV extrapolated to zero, and a dipole correction. Spin is collinear, with a free moment. Each site and saddle is converged to 0.03 eV/Å on DFT's own forces, and each saddle's DFT curvature along its path is negative or nearly zero, unless a doubt says otherwise. Forces had an SCF tolerance of 1e-6 eV an atom, which is looser than the default. Each energy had the default, and the program's search for lower electronic states.", "PBEsol": "Converged in the same way at its own lattice constant (+0.1%), with a cutoff of 420 eV. Its points began at r²SCAN+rVV10's, and it had no search of its own for other sites or paths.", "RPBE": "Converged in the same way at its own lattice constant (+3.2%), with a cutoff of 420 eV. Its points began at r²SCAN+rVV10's, and it had no search of its own for other sites or paths.", "search": "The learned potential PET-OMat-S v1.0.0, corrected to this case's 17 r²SCAN+rVV10 points, proposed the structures. From 3 unlike places it found 1 site and traced 1 path between sites, and 2 exchanges with one surface atom, of which DFT followed the lowest if it came within about 0.6 eV of the hops. Every energy here is DFT's, but which sites a saddle joins, and the stability of each point in other directions, rest on that corrected potential.", "left_out": "The energies have no zero-point or thermal part, and no spin–orbit coupling. The cell is neutral, and the surface has no defects but those named."}, "known_errors": ["No measurement on a strained, capped, alloyed or partly covered metal was compared. Against 87 measured barriers on flat faces, mostly of metals, r²SCAN+rVV10's median error is 26% (0.08 eV), more often too high than too low, which misses our mark of 20%. Between cases that share an adatom or a substrate and differ by over 0.1 eV, it has the right order in 169 of 186 pairs, with a mean error of 47% of the mean difference. The measurements have errors too, and those of different laboratories sometimes differ severalfold. On the 67 that all three have, the median errors are 25% in r²SCAN+rVV10, 26% in PBEsol and 19% in RPBE.", "Against 26 measured adsorption energies of metal atoms, nearly all on metals, r²SCAN+rVV10's median error is 26% (0.53 eV; always guessing the measured median gives 15%), and it binds too strongly in 21. That misses our mark of 10%.", "A harder search from other starts, begun on another potential, was made for 24 random cases of this sort. It changed none of 31 barriers by over 0.03 eV, and 2 more had a value in only one of the searches. Rearranged structures are only met by chance, and it met one over 0.1 eV below the usual search's lowest in 1 of those cases. In one its lowest site was 1.6 eV (20%) higher.", "In 15 random cases on flat metals, two more layers with a finer k-mesh and more vacuum changed barriers by a mean of 0.01 eV (2% of their mean size) and at most 0.03 eV, and adsorption energies by a mean of 0.04 eV (1% or less of their mean size) and at most 0.14 eV. In 1 case the larger cell gave no barrier. In one more the two cells' lowest sites were unlike structures, 2.8 eV apart.", "In 11 random cases on flat metals, a wider cell changed barriers by a mean of 0.01 eV (3% of their mean size) and at most 0.07 eV, and adsorption energies by a mean of 0.04 eV (1% of their mean size) and at most 0.11 eV. In one more the two cells' lowest sites were unlike structures, 1.1 eV apart."], "meanings": "An adsorption energy is from the clean slab and the free atom, and is negative where the atom binds. A barrier for hopping is the highest saddle on the lowest route that was found from the adatom's lowest site to a copy of it, less that site's energy. A structure counts as rearranged, and not as a site, if an atom of the slab has left its place, or if the adatom lies over 2 Å below where it would touch the slab from above (by covalent radii). In an exchange the adatom takes a surface atom's place, and that atom becomes the adatom. Its barrier also counts from the lowest site.", "energies_eV": {"barrier for hopping, in the easiest direction": {"r²SCAN+rVV10": 0.559, "PBEsol": 0.683, "RPBE": 0.511}, "barrier for exchange with a surface atom": {"r²SCAN+rVV10": 1.168, "PBEsol": 1.14, "RPBE": 0.923}, "adsorption energy": {"r²SCAN+rVV10": -3.411, "PBEsol": -3.676, "RPBE": -2.624}}, "agreement_between_methods": ["The barrier for hopping spans 0.172 eV among these 3 methods, or 29% of their mean size.", "The adsorption energy spans 1.052 eV among these 3 methods, or 32% of their mean size.", "Of the easiest hop and exchange, the easiest hop is lower in r²SCAN+rVV10, PBEsol and RPBE.", "They agree on the sign of each energy that more than one of them gives."], "rates_per_second": {"about": "At 25, 100, 250 and 400 °C, for crossing one copy of that saddle from the site that its barrier counts from, by transition-state theory with no tunnelling or recrossing. Every method takes r²SCAN+rVV10's prefactors, which treat the adatom alone, on a held slab, as a quantum harmonic oscillator. The prefactors haven't been checked against measurements, and an error of 0.1 eV in a barrier changes a rate 49-fold at 25 °C and 5.6-fold at 400 °C.", "hopping, in the easiest direction": {"prefactor": "3.6e12, 3.6e12, 3.6e12, 3.6e12 (from vibrations of 3.8, 3.8 and 5.5 THz at the site, and 3.6 and 6.0 THz across the saddle)", "r²SCAN+rVV10": "1.3e3, 1.0e5, 1.5e7, 2.3e8", "PBEsol": "1.0e1, 2.1e3, 9.4e5, 2.8e7", "RPBE": "8.3e3, 4.5e5, 4.3e7, 5.3e8", "fastest_over_slowest": "8.1e2, 2.1e2, 45, 19"}, "exchange with a surface atom": {"prefactor": "3.6e12, 3.6e12, 3.6e12, 3.6e12 (assumed to be that for hopping in the easiest direction, so these rates may be tenfold off or more)", "r²SCAN+rVV10": "6.5e-8, 6.0e-4, 2.0e1, 6.4e3", "PBEsol": "1.9e-7, 1.4e-3, 3.7e1, 1.0e4", "RPBE": "9.0e-4, 1.2e0, 4.6e3, 4.4e5", "fastest_over_slowest": "1.4e4, 2.0e3, 2.3e2, 68"}}, "routes_in_r²SCAN+rVV10": {"barrier for hopping, in the easiest direction": "Routes of this height span the whole plane. On the corrected potential one of them has 1 move, of 2.4 Å, and advances by (0.0, 2.4) Å.", "barrier for exchange with a surface atom": "On the corrected potential the Cu atom that is pushed out ends 3.5 Å from where the adatom was."}, "sites_and_saddles_in_r²SCAN+rVV10": {"lowest site": {"place": "a fourfold hollow", "nearest_neighbours_A": "4 Cu at 2.41", "height_over_the_clean_slab's_outermost_atom_A": 1.68, "most_displaced_atom_of_the_slab": "Cu, by 0.03 Å", "adatom's_Bader_charge_e": 0.16, "adatom's_Hirshfeld_moment_muB": 2.13, "cell's_moment_muB": 2.03, "change_in_the_work_function_eV": -0.3, "atoms_around_the_adatom_A": "Co 0.00 0.00 0.00; Cu 1.24 1.24 -1.66; Cu 1.24 -1.24 -1.66; Cu -1.24 1.24 -1.66; Cu -1.24 -1.24 -1.66; Cu 0.00 0.00 -3.51"}, "saddle of the hop": {"energy_over_the_lowest_site_eV": 0.559, "place": "a bridge", "nearest_neighbours_A": "2 Cu at 2.31", "height_over_the_clean_slab's_outermost_atom_A": 1.86, "most_displaced_atom_of_the_slab": "Cu, by 0.08 Å", "adatom's_Bader_charge_e": 0.17, "adatom's_Hirshfeld_moment_muB": 2.16, "cell's_moment_muB": 2.08, "change_in_the_work_function_eV": -0.4, "adatom's_rough_share_of_the_motion_along_the_path": 0.93, "atoms_around_the_adatom_A": "Co 0.00 0.00 0.00; Cu 1.26 0.00 -1.93; Cu -1.26 0.00 -1.93; Cu 1.21 2.41 -1.80; Cu 1.21 -2.41 -1.80; Cu -1.22 2.41 -1.80; Cu -1.22 -2.41 -1.80; Cu 0.00 -1.23 -3.70; Cu 0.00 1.23 -3.70; Cu 3.67 0.00 -1.86; Cu -3.67 0.00 -1.86"}, "saddle of the exchange": {"energy_over_the_lowest_site_eV": 1.168, "nearest_neighbours_A": "2 Cu at 2.33, 1 Cu at 2.35, 1 Cu at 2.52", "height_over_the_clean_slab's_outermost_atom_A": 1.35, "most_displaced_atom_of_the_slab": "Cu, by 1.72 Å, with its neighbours 2 Cu at 2.30, 1 Co at 2.35, 1 Cu at 2.48 Å", "adatom's_Bader_charge_e": 0.17, "adatom's_Hirshfeld_moment_muB": 2.1, "cell's_moment_muB": 2.19, "change_in_the_work_function_eV": -0.1, "adatom's_rough_share_of_the_motion_along_the_path": 0.33, "atoms_around_the_adatom_A": "Co 0.00 0.00 0.00; Cu 1.62 -0.96 -1.37; Cu -0.96 1.62 -1.37; Cu -1.66 -1.66 -0.09; Cu 1.52 1.52 -1.30; Cu 0.31 0.31 -3.11; Cu -0.70 -3.32 -1.37; Cu -3.32 -0.70 -1.37; Cu 0.43 -2.11 -3.18; Cu -2.11 0.43 -3.18; Cu 1.70 -3.36 -1.36; Cu -3.36 1.70 -1.36; Cu -1.99 -1.99 -3.10"}, "end of the exchange": {"nearest_neighbours_A": "1 Cu at 2.41, 2 Cu at 2.44, 2 Cu at 2.48, 1 Cu at 2.53, 2 Cu at 2.54, 1 Cu at 2.59", "height_over_the_clean_slab's_outermost_atom_A": 0.07, "most_displaced_atom_of_the_slab": "Cu, by 2.43 Å, with its neighbours 3 Cu at 2.39, 1 Co at 2.41 Å", "place": "in the place of the atom that it pushed out", "adatom's_Bader_charge_e": 0.19, "adatom's_Hirshfeld_moment_muB": 1.91, "cell's_moment_muB": 1.92, "change_in_the_work_function_eV": -0.22, "atoms_around_the_adatom_A": "Co 0.00 0.00 0.00; Cu -1.27 -1.27 1.60; Cu -0.02 2.43 -0.07; Cu 2.43 -0.02 -0.07; Cu -2.48 -0.02 -0.04; Cu -0.02 -2.48 -0.04; Cu 1.20 1.20 -1.88; Cu -1.24 1.19 -1.87; Cu 1.19 -1.24 -1.87; Cu -1.25 -1.25 -1.89; Cu 2.42 2.42 -0.07; Cu -2.46 2.41 -0.07; Cu 2.41 -2.46 -0.07; Cu -2.49 -2.49 -0.05; Cu -0.02 -0.02 -3.73"}}, "clean_surface": {"work_function_eV": {"r²SCAN+rVV10": 4.7, "PBEsol": 4.73, "RPBE": 4.38}, "top_layer's_d_band_centre_from_the_Fermi_level_eV": {"r²SCAN+rVV10": {"Cu": -2.59}}}, "free_atom": {"moment_muB": {"r²SCAN+rVV10": 3.0, "PBEsol": 3.0, "RPBE": 3.0}}, "run_times": ["r²SCAN+rVV10 relaxation of a bulk metal in the DFT code (1 atoms): 8 s on 8 vCPUs (AMD EPYC).", "r²SCAN+rVV10 relaxation of a clean slab (80 atoms): 342 s on 16 vCPUs (AMD EPYC).", "search for sites and paths on the learned potential PET-OMat-S v1.0.0 (81 atoms): 119 s on 8 vCPUs (Intel Xeon).", "r²SCAN+rVV10 single points that steer the search in the DFT code, 4 runs (81 atoms): 384 to 873 s each on 16 vCPUs (AMD EPYC 9755, Intel Xeon, Intel Xeon 6975P-C).", "search for sites and paths on the learned potential PET-OMat-S v1.0.0, corrected to the DFT points so far, 3 runs (81 atoms): 107 to 178 s each on 8 vCPUs (AMD EPYC).", "r²SCAN+rVV10 points that settle a minimum, and its search for lower states, in the DFT code, 2 runs (81 atoms): 649 to 1,506 s each on 16 vCPUs (Intel Xeon).", "r²SCAN+rVV10 points that settle a saddle, and its search for lower states, in the DFT code, 2 runs (81 atoms): 915 to 927 s each on 16 vCPUs (AMD EPYC).", "r²SCAN+rVV10 single point of a clean slab, with the search for lower states, in the DFT code (80 atoms): 729 s on 16 vCPUs (AMD EPYC).", "r²SCAN+rVV10 states of a free atom in the DFT code (1 atoms): 152 s on 8 vCPUs (AMD EPYC).", "r²SCAN+rVV10 single points for the adatom's vibrations in the DFT code, 2 runs (81 atoms): 1,081 to 1,943 s each on 16 vCPUs (AMD EPYC 9755, Intel Xeon 6975P-C).", "PBEsol relaxation of a bulk metal in the DFT code (1 atoms): 7 s on 8 vCPUs (AMD EPYC).", "PBEsol relaxation of a clean slab, 2 runs (80 atoms): 25 to 311 s each on 16 vCPUs (AMD EPYC).", "PBEsol single point of a clean slab, with the search for lower states, in the DFT code (80 atoms): 374 s on 16 vCPUs (AMD EPYC).", "PBEsol states of a free atom in the DFT code (1 atoms): 26 s on 8 vCPUs (AMD EPYC).", "PBEsol points that settle a minimum, and its search for lower states, in the DFT code (81 atoms): 737 s on 16 vCPUs (Intel Xeon).", "PBEsol points that settle a saddle, and its search for lower states, in the DFT code, 2 runs (81 atoms): 554 to 1,879 s each on 16 vCPUs (AMD EPYC, Intel Xeon).", "RPBE relaxation of a bulk metal in the DFT code (1 atoms): 6 s on 8 vCPUs (AMD EPYC).", "RPBE relaxation of a clean slab, 2 runs (80 atoms): 24 to 335 s each on 16 vCPUs (AMD EPYC).", "RPBE single point of a clean slab, with the search for lower states, in the DFT code (80 atoms): 317 s on 16 vCPUs (AMD EPYC).", "RPBE states of a free atom in the DFT code (1 atoms): 30 s on 8 vCPUs (AMD EPYC).", "RPBE points that settle a minimum, and its search for lower states, in the DFT code (81 atoms): 267 s on 16 vCPUs (AMD EPYC).", "RPBE points that settle a saddle, and its search for lower states, in the DFT code, 2 runs (81 atoms): 478 to 544 s each on 16 vCPUs (AMD EPYC)."]}